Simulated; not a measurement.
{"formula": "Sr4Mn3O10", "space_group": "Cmce", "property": "Raman spectrum", "method": {"name": "harmonic modes at Γ, from force constants by displacements in r²SCAN+U, and Raman tensors by perturbation theory in PBEsol, with Placzek's formula for a powder's areas at 532 nm and 300 K, off resonance", "program": "The DFT code, with our own scripts for the modes, their symmetries and their areas", "known_error": "In our tests on 11 magnets with a gap, ten of them with a U, half of 62 measured Raman lines were met within 1.2%, and nine in ten within 3.8%."}, "notes": ["Strongest means of largest area. Widths aren't calculated, and a narrow line may stand taller.", "At third order the DFT code takes a magnet only in a GGA without a U, whose gap is usually far too narrow, and the response may then be several times too large. So the lines' areas, the permittivity and any longitudinal frequency are unsettled, and nothing that rests on them counts as a value.", "Only a few kinds of bond are examined in naming a mode's motion, so it may also stretch others.", "Scattering by magnons is left out.", "The remaining notes are on the crystal's structure and ground state.", "In our tests on oxides, the gap in r²SCAN with a U missed measured ones by 0.5 eV on average, and was about as often too wide as too narrow.", "r²SCAN+U can choose the wrong magnetic order, or give one to a crystal that really has none."], "caution": "Some of these results are doubtful; see the notes after them.", "values": {"lines_allowed_by_symmetry": 48, "strongest_line_cm-1": null, "strongest_line_percent_of_area": null, "strongest_line_efficiency_1e-9_per_cm_per_sr": null, "total_efficiency_1e-9_per_cm_per_sr": null, "lines": [{"frequency_cm-1": 50, "symmetry": "B1g", "area_percent_of_strongest": null, "kinetic_energy_and_motion": "O 52%, Sr 28%, Mn 21%"}, {"frequency_cm-1": 73, "symmetry": "Ag", "area_percent_of_strongest": null, "kinetic_energy_and_motion": "Sr 80%, O 17%"}, {"frequency_cm-1": 92, "symmetry": "Ag", "area_percent_of_strongest": null, "kinetic_energy_and_motion": "Sr 79%"}, {"frequency_cm-1": 94, "symmetry": "B3g", "area_percent_of_strongest": null, "kinetic_energy_and_motion": "Sr 98%"}, {"frequency_cm-1": 110, "symmetry": "B2g", "area_percent_of_strongest": null, "kinetic_energy_and_motion": "Sr 63%, O 32%"}, {"frequency_cm-1": 112, "symmetry": "B1g", "area_percent_of_strongest": null, "kinetic_energy_and_motion": "Sr 57%, O 42%"}, {"frequency_cm-1": 116, "symmetry": "B3g", "area_percent_of_strongest": null, "kinetic_energy_and_motion": "Sr 91%"}, {"frequency_cm-1": 117, "symmetry": "B2g", "area_percent_of_strongest": null, "kinetic_energy_and_motion": "Sr 65%, O 35%"}, {"frequency_cm-1": 129, "symmetry": "B3g", "area_percent_of_strongest": null, "kinetic_energy_and_motion": "Sr 89%"}, {"frequency_cm-1": 134, "symmetry": "B1g", "area_percent_of_strongest": null, "kinetic_energy_and_motion": "Sr 88%"}, {"frequency_cm-1": 139, "symmetry": "Ag", "area_percent_of_strongest": null, "kinetic_energy_and_motion": "Sr 98%"}, {"frequency_cm-1": 155, "symmetry": "Ag", "area_percent_of_strongest": null, "kinetic_energy_and_motion": "O 51%, Sr 45%"}, {"frequency_cm-1": 160, "symmetry": "B1g", "area_percent_of_strongest": null, "kinetic_energy_and_motion": "O 61%, Sr 24%, Mn 15%"}, {"frequency_cm-1": 163, "symmetry": "B2g", "area_percent_of_strongest": null, "kinetic_energy_and_motion": "Sr 67%, O 32%"}, {"frequency_cm-1": 165, "symmetry": "B3g", "area_percent_of_strongest": null, "kinetic_energy_and_motion": "Sr 94%"}, {"frequency_cm-1": 194, "symmetry": "Ag", "area_percent_of_strongest": null, "kinetic_energy_and_motion": "Sr 76%, O 23%"}, {"frequency_cm-1": 199, "symmetry": "B3g", "area_percent_of_strongest": null, "kinetic_energy_and_motion": "O 48%, Mn 37%, Sr 15%"}, {"frequency_cm-1": 217, "symmetry": "B3g", "area_percent_of_strongest": null, "kinetic_energy_and_motion": "O 71%, Mn 22%"}, {"frequency_cm-1": 230, "symmetry": "Ag", "area_percent_of_strongest": null, "kinetic_energy_and_motion": "O 49%, Mn 34%, Sr 17%"}, {"frequency_cm-1": 244, "symmetry": "B2g", "area_percent_of_strongest": null, "kinetic_energy_and_motion": "O 95%"}, {"frequency_cm-1": 252, "symmetry": "B1g", "area_percent_of_strongest": null, "kinetic_energy_and_motion": "O 99%"}, {"frequency_cm-1": 256, "symmetry": "B2g", "area_percent_of_strongest": null, "kinetic_energy_and_motion": "O 83%"}, {"frequency_cm-1": 283, "symmetry": "B1g", "area_percent_of_strongest": null, "kinetic_energy_and_motion": "O 94%"}, {"frequency_cm-1": 299, "symmetry": "B3g", "area_percent_of_strongest": null, "kinetic_energy_and_motion": "Mn 53%, O 44%"}, {"frequency_cm-1": 319, "symmetry": "Ag", "area_percent_of_strongest": null, "kinetic_energy_and_motion": "O 62%, Mn 37%"}, {"frequency_cm-1": 359, "symmetry": "B1g", "area_percent_of_strongest": null, "kinetic_energy_and_motion": "O 51%, Mn 47%"}, {"frequency_cm-1": 372, "symmetry": "Ag", "area_percent_of_strongest": null, "kinetic_energy_and_motion": "O 69%, Mn 30%; stretches Mn–O"}, {"frequency_cm-1": 373, "symmetry": "B3g", "area_percent_of_strongest": null, "kinetic_energy_and_motion": "O 85%; stretches Mn–O"}, {"frequency_cm-1": 378, "symmetry": "B2g", "area_percent_of_strongest": null, "kinetic_energy_and_motion": "O 99%"}, {"frequency_cm-1": 389, "symmetry": "B3g", "area_percent_of_strongest": null, "kinetic_energy_and_motion": "O 84%, Mn 16%"}, {"frequency_cm-1": 426, "symmetry": "Ag", "area_percent_of_strongest": null, "kinetic_energy_and_motion": "O 65%, Mn 33%"}, {"frequency_cm-1": 426, "symmetry": "B2g", "area_percent_of_strongest": null, "kinetic_energy_and_motion": "Mn 62%, O 37%"}, {"frequency_cm-1": 439, "symmetry": "B2g", "area_percent_of_strongest": null, "kinetic_energy_and_motion": "O 99%; stretches Mn–O"}, {"frequency_cm-1": 442, "symmetry": "B1g", "area_percent_of_strongest": null, "kinetic_energy_and_motion": "O 100%"}, {"frequency_cm-1": 453, "symmetry": "B3g", "area_percent_of_strongest": null, "kinetic_energy_and_motion": "O 96%"}, {"frequency_cm-1": 467, "symmetry": "Ag", "area_percent_of_strongest": null, "kinetic_energy_and_motion": "O 95%"}, {"frequency_cm-1": 506, "symmetry": "B3g", "area_percent_of_strongest": null, "kinetic_energy_and_motion": "O 92%; stretches Mn–O"}, {"frequency_cm-1": 523, "symmetry": "Ag", "area_percent_of_strongest": null, "kinetic_energy_and_motion": "O 88%; stretches Mn–O"}, {"frequency_cm-1": 542, "symmetry": "B1g", "area_percent_of_strongest": null, "kinetic_energy_and_motion": "O 95%; stretches Mn–O"}, {"frequency_cm-1": 548, "symmetry": "B2g", "area_percent_of_strongest": null, "kinetic_energy_and_motion": "O 88%; stretches Mn–O"}, {"frequency_cm-1": 577, "symmetry": "Ag", "area_percent_of_strongest": null, "kinetic_energy_and_motion": "O 82%, Mn 18%; stretches Mn–O"}, {"frequency_cm-1": 582, "symmetry": "B3g", "area_percent_of_strongest": null, "kinetic_energy_and_motion": "O 86%; stretches Mn–O"}, {"frequency_cm-1": 635, "symmetry": "Ag", "area_percent_of_strongest": null, "kinetic_energy_and_motion": "O 98%; stretches Mn–O"}, {"frequency_cm-1": 638, "symmetry": "B3g", "area_percent_of_strongest": null, "kinetic_energy_and_motion": "O 96%; stretches Mn–O"}, {"frequency_cm-1": 670, "symmetry": "B3g", "area_percent_of_strongest": null, "kinetic_energy_and_motion": "O 88%; stretches Mn–O"}, {"frequency_cm-1": 680, "symmetry": "B1g", "area_percent_of_strongest": null, "kinetic_energy_and_motion": "O 95%; stretches Mn–O"}, {"frequency_cm-1": 691, "symmetry": "Ag", "area_percent_of_strongest": null, "kinetic_energy_and_motion": "O 91%; stretches Mn–O"}, {"frequency_cm-1": 838, "symmetry": "B3g", "area_percent_of_strongest": null, "kinetic_energy_and_motion": "O 92%; stretches Mn–O"}], "optical_modes_by_where_symmetry_allows_them": {"Raman": "14Ag + 10B1g + 9B2g + 15B3g", "infrared": "16B1u + 15B2u + 10B3u", "neither Raman nor infrared": "10Au"}, "mean_electronic_permittivity_in_PBEsol": null}, "structure": {"cell": {"a": 5.477, "b": 12.416, "c": 12.588}, "sites": [["Sr", "8f", 0, 0.0319, 0.358], ["Sr", "8f", 0, 0.2389, 0.1144], ["Mn", "4a", 0, 0, 0], ["Mn", "8f", 0, 0.1297, 0.8477], ["O", "8e", 0.25, 0.3825, 0.25], ["O", "8f", 0, 0.0364, 0.1461], ["O", "8f", 0, 0.2258, 0.3457], ["O", "16g", 0.2285, 0.1087, 0.9634]], "relaxed_in": "r²SCAN+U (U = 1.7 eV on Mn)", "starting_structure": "a measured one from the Crystallography Open Database"}, "ground_state": {"method": "r²SCAN+U", "program": "dft", "energy_above_hull_meV_per_atom": 4, "magnetic_order": "antiferromagnetic"}, "notes_on_the_results": {"notes": ["By the unsettled areas, the line of largest area, at 691 cm⁻¹ and of symmetry Ag, has an efficiency of 851 × 10⁻⁹ per cm and steradian, and 31% of the area of all the lines. Together, they have 2759 × 10⁻⁹ per cm and steradian.", "In the vibration at 691 cm⁻¹, with the largest move of an atom taken as 0.1 Å, the first-order changes of length include 0.00 to +0.12 Å for Mn–O (1.79 to 2.06 Å long, and changing most at 1.79) and −0.10 to 0.00 Å for Sr–O (2.41 to 2.86 Å long, and changing most at 2.41).", "For the three strongest lines by the unsettled areas, the sites with at least 15% of the kinetic energy are: O3 (54%) and O4 (28%) in the Ag line at 691 cm⁻¹; O4 (40%), O2 (37%) and Mn2 (18%) in the Ag line at 577 cm⁻¹; O4 (42%) and Mn2 (37%) in the Ag line at 319 cm⁻¹. An element's sites are numbered in the structure's order.", "With a least direct gap of only 1.34 eV in PBEsol, the Raman strengths are rough, and in our test a gap of 1.2 eV gave ZnO the wrong strongest line. They grow fast as a gap narrows, so any error in the gap shows in them, and a laser of 2.33 eV that is near the real gap, or above it, gives other strengths, by resonance.", "A separate calculation of its harmonic spectrum, by frozen waves, found no imaginary mode at its own wavevectors.", "The remaining notes are on the crystal's structure and ground state.", "In rougher runs, whose k-points may differ, another magnetic order lies only 2.2 meV per Mn above the one that is given, and has a gap in r²SCAN+U that is about 0.5 eV narrower."]}, "run_times": {"this_property": ["r²SCAN+U finite-difference Γ-point phonons with their ground state (34 atoms, 48 k-points, spin-polarised): 62 min on 16 vCPUs (AMD EPYC).", "PBEsol single point, 2 runs (34 atoms, 24 k-points, spin-polarised): 24 to 30 s each on 4 vCPUs.", "PBEsol single point (34 atoms, 120 k-points, spin-polarised): 42 s on 16 vCPUs (Intel Xeon).", "PBEsol DFPT Raman tensors and χ⁽²⁾ with their ground state (34 atoms, 50 k-points, 256-point k-mesh for the field's response in a reduced basis, spin-polarised): 2.0 h on 32 vCPUs (Intel Xeon).", "PBEsol single point with band energies, 2 runs (34 atoms, 120 k-points, spin-polarised): 41 s (bands at 51 k-points) and 49 s (bands at 64 k-points) on 16 vCPUs (AMD EPYC).", "Together these used 83 vCPU-hours."]}}